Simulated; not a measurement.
{"formula": "ZrAl", "space_group": "Cmcm", "property": "phonon-limited electrical resistivity", "method": {"name": "Harmonic phonons and their coupling to the electrons by linear response in r²SCAN, without spin–orbit coupling, and then the Boltzmann equation, whose result our own script scales to the converged plasma energy", "program": "dft", "known_error": "In our tests it gave 0.35 to 1.6 times the measured resistivities of 37 compounds, and typically 0.85 times."}, "notes": ["The mesh of phonons stands for a supercell 13 Å wide. The electrons' smearing of 0.4 eV, with which the phonons were calculated, can hide a weak charge-density wave. For the sums over the Fermi surface, the phonons and their coupling were interpolated onto a much denser mesh.", "The resistivity that is given without an axis is the inverse of the conductivity's mean over directions, the mean free path is a mean too, and the plasma energy a root mean square.", "In our tests on 20 superconductors, λ in r²SCAN was typically 1.5 times the value inferred from experiment."], "caution": "Some of these results are doubtful; see the notes after them.", "values": {"resistivity_300K_microohm_cm": 29, "resistivity_by_axis_300K_microohm_cm": {"a": 18, "b": 46, "c": 40}, "resistivity_rise_300K_percent_per_K": 0.36, "resistivity_77K_microohm_cm": 4.7, "resistivity_of_8nm_wire_along_best_of_three_axes_300K_microohm_cm": 24, "current_weighted_mean_free_path_300K_nm": 5.0, "drude_lifetime_300K_fs": 8.3, "electronic_thermal_conductivity_by_wiedemann_franz_300K_W_per_m_K": 25, "plasma_energy_eV": 4.5, "plasma_energy_by_axis_eV": {"a": 6.0, "b": 3.3, "c": 3.5}, "root_mean_square_fermi_speed_1e6_m_per_s": 0.51, "states_of_both_spins_at_fermi_level_per_eV_per_atom": 0.59, "electron_phonon_coupling_lambda": 0.44, "transport_electron_phonon_coupling": 0.54, "phonon_energy_below_which_half_of_the_transport_coupling_lies_meV": 16, "phonon_energy_below_which_half_of_the_resistivity_at_77K_lies_meV": 15}, "measured": ["Measured: resistivity 105 μΩ cm (293 K)."], "structure": {"cell": {"a": 3.369, "b": 10.904, "c": 4.274}, "sites": [["Zr", "4c", 0, 0.1592, 0.25], ["Al", "4c", 0, 0.4289, 0.25]], "relaxed_in": "r²SCAN", "starting_structure": "a calculated one from the Materials Project"}, "ground_state": {"method": "r²SCAN", "program": "dft", "energy_above_hull_meV_per_atom": 22, "magnetic_order": "none"}, "notes_on_the_results": {"notes": ["In μΩ cm, the resistivity is 1207 times the transport coupling, λ_tr, over the square of the plasma energy in eV, times 0.95 for how fully 300 K excites the phonons, and times 0.96 for the rest: the current favours the states that scatter least, and the bands change within kT of the Fermi level. The rise with temperature and the value at 77 K are by Ziman's formula, which at 77 K lay 10 to 80% above the full Boltzmann equation in our tests.", "The wire is a square one along a, the best of three directions at right angles, whose walls scatter every electron diffusely. Wires in other directions may differ: in our two tests on cubic metals, they gave up to 7% more in NiAl, and about twice as much in ReO₃.", "The mean free path isn't scaled to the converged plasma energy, and its convergence with the mesh for the Fermi surface wasn't checked. With an eighth of the points on the mesh for the Fermi surface, the resistivity comes out 1% lower, and the wire's differs by 1%. The full mesh's density of states is within 3% of the converged one. The phonons' own mesh wasn't refined. At q = (0, 0, 0.5), q = (0, 1, 0.5) and q = (0.5, 0.5, 0.5) in the reciprocal axes of the cell that is given, where a distortion would double the primitive cell, the phonons are merely interpolated, so an instability there could be missed.", "The remaining notes are on the crystal's structure and ground state.", "Learned potentials relaxed some other structures of this formula and put them higher, and DFT didn't calculate them, so one may still be lower."]}, "run_times": {"this_property": ["r²SCAN single point (4 atoms, 144 k-points): 3 s on 4 vCPUs (AMD EPYC).", "r²SCAN relaxation (4 atoms, 480 k-points, 5 steps): 7 s on 4 vCPUs (AMD EPYC).", "r²SCAN relaxation (4 atoms, 2,560 k-points, 4 steps): 7 s on 16 vCPUs (AMD EPYC).", "r²SCAN DFPT electron–phonon coupling with its ground state, Boltzmann resistivity and Eliashberg equations (4 atoms, 972 k-points, 36-point q-mesh, 18,432-point fine k- and q-mesh): 9.1 min on 60 vCPUs (Intel Xeon).", "Together these used 9.1 vCPU-hours."]}}